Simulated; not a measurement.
{"step": "BOC(CH3)(CHC(CH3)(O))* → acac* + B*", "abbreviations": {"acac": "acetylacetonate, C5H7O2"}, "face": "Co(0001)", "about": "Part of a network of reactions for the thermal atomic layer deposition of Co on itself. The slab was cut from the crystal at rev-vdW-DF2's lattice (a = 2.478, c = 4.003 Å), and is 6.0 Å thick, with its lowest 50% of atoms held. It's a magnet in rev-vdW-DF2, with up to 1.7 μB on an atom, and the learned potentials that proposed its structures take no spin. In rev-vdW-DF2's tests of this slab with Cl, CO and an adatom, a finer k-mesh than the energies' moved an energy of adsorption by up to 0.02 eV (1.2%), a wider cell (where the site was the same) by 0.01 eV (0.7%), and more held layers by 0.02 eV (0.9%), where the percentages are of those energies' mean size. r²SCAN+rVV10 makes the clean slab a stronger magnet than rev-vdW-DF2 does (1.80 μB an atom against 1.67), and can stand apart on it: counted from CH₄ and H₂, it puts a C atom 0.67 eV higher, against at most 0.13 on the pure metals without spin.", "method": "Plane-wave PAW DFT in our DFT code. rev-vdW-DF2 made the structures and vibrations, from starts that learned potentials proposed, and r²SCAN+rVV10, optB88-vdW and RPBE are single points on those structures. optB88-vdW is close kin to rev-vdW-DF2, so their agreement shows little, and RPBE has no dispersion, so it binds large fragments too weakly. A star marks what is adsorbed. Each fragment is alone in its cell on a clean face, where a film that grows is crowded and rough. Energies are electronic, with no zero-point energy unless they say so. The slab is Co64, with its lowest 32 atoms held, in a cell of 0.85 nm² by 22.5 Å, with a dipole correction. Its k-mesh is 2×2 shifted for structures and 3×3 shifted for energies, which are extrapolated from a Gaussian smearing of 0.2 eV. Each energy had a search for lower electronic states. rev-vdW-DF2's also tested for a magnet, and the other methods have spin only where it found one. Wavenumbers are with the slab held still, so by the reduced mass the stretch of a bond to one of its atoms is too low, by up to about half where that atom is much the lighter. Reactants and products are each at their lowest found, and apart, from runs that aren't among those timed here. Atoms count as bonded within 1.22 times the sum of their covalent radii plus 0.1 Å, and hollows of different stacking aren't told apart.", "search": "The learned potential PET-MAD began 54 scans and 120 guesses with the bonds half made, and refined the lowest, which it also tried at 72 other places. Another learned potential climbed from 32 copies of the lowest tops. DFT tried 3 of the lowest paths, and a lower one may exist. Moves between sites and conformers are taken to be faster than the step. One calculator jumped between all these structures, which is the likely cause of any warning on its trajectory's energy. This is a second and harder search, whose top is given in place of the first one's.", "known_errors": ["Against 15 barriers of small molecules on Ru, Rh, Ir and NiAl, derived from measurements (three are those of functionals that match molecular beams, one of them RPBE), the mean absolute error was 0.41 eV (46% of the mean size) in rev-vdW-DF2, 0.50 (55%) in r²SCAN+rVV10, 0.35 (39%) in optB88-vdW and 0.16 (18%) in RPBE. On average rev-vdW-DF2 put the 7 from the gas 0.56 eV (77%) too low, the 5 splittings on the surface 0.29 eV (31%) too low and the 3 recombinations 0.28 eV (22%) too high. In rev-vdW-DF2, 29 differences between them of over 0.2 eV (0.87 on average) were 58% off, and 86% had the right sign. So rev-vdW-DF2 missed our pass mark (0.2 eV and 25%, with differences under 50% off and 85% right in sign). RPBE met it. Trends between faces are barely tested. No measured case had a halogen, a precursor or a large ligand, or was on Mo or a silicide.", "A random 162 steps were searched again on PET-MAD alone, about three times as hard and from another seed. In rev-vdW-DF2 its top was over 0.1 eV lower (about 14% of a typical barrier) in 24, and that much higher in 11. Only 10 of the lower ones were converged saddles that lead to the products, and those were at most 0.5 eV lower.", "As a test of the program alone, VASP made r²SCAN+rVV10 single points on the same structures for 1099 steps of smaller fragments without spin. Its barriers differed from our DFT code's by a mean 0.004 eV (0.6% of their mean size), and by at most 0.03."], "outcome": "The top is a saddle that was converged on DFT's forces, with a negative curvature along its mode. DFT relaxations from its two sides gave the structures before and after it. Those could stop at 0.05 eV/Å, so either may be a shelf and no true minimum.", "top_above_the_reactants_eV": {"rev-vdW-DF2": 1.52, "r²SCAN+rVV10": 1.81, "optB88-vdW": 1.55, "RPBE": 1.67, "range": "0.29 eV, 18% of their mean size (0.29 eV without RPBE)"}, "reaction_energy_eV": {"rev-vdW-DF2": 0.76, "r²SCAN+rVV10": 0.81, "optB88-vdW": 0.77, "RPBE": 0.89, "range": "0.13 eV, 16% of their mean size (0.05 eV without RPBE)", "signs": "agree"}, "rates": {"about": "By transition-state theory, at kT/h over the highest in free energy of the top and the two sides, with no tunnelling, diffusion or count of equivalent paths. Where two fragments meet, a constant is per site, and is to be multiplied by both coverages. The adsorbate's atoms vibrate harmonically on a rigid slab, with imaginary modes and those under 50 cm⁻¹ raised to that, which understates the entropy of what is loosely bound.", "°C": [200, 300, 400], "forward": {"rev-vdW-DF2_zero_point_change_to_the_top_eV": -0.04, "rev-vdW-DF2_prefactor_over_the_top_at_300_°C_per_s": "4.7e+12", "log10_rate_constant_per_s": {"rev-vdW-DF2": [-3.1, -0.3, 1.6], "r²SCAN+rVV10": [-6.2, -2.9, -0.6], "optB88-vdW": [-3.4, -0.5, 1.4], "RPBE": [-4.7, -1.6, 0.5], "range": [3.1, 2.6, 2.2], "range_without_RPBE": [3.1, 2.6, 2.2]}}, "backward": {"rev-vdW-DF2_zero_point_change_to_the_top_eV": -0.03, "rev-vdW-DF2_prefactor_over_the_top_at_300_°C_per_s": "9.5e+12", "log10_rate_constant_per_s": {"rev-vdW-DF2": [5.2, 6.6, 7.5], "r²SCAN+rVV10": [2.6, 4.4, 5.7], "optB88-vdW": [5.0, 6.5, 7.5], "RPBE": [5.0, 6.4, 7.4], "range": [2.6, 2.2, 1.8], "range_without_RPBE": [2.6, 2.2, 1.8]}}}, "in_rev-vdW-DF2": {"apart": {"BOC(CH3)(CHC(CH3)(O))*": "B to 3 Co; C to 1 Co (×2); C to 2 Co; O to 2 Co", "B*": "B to 3 Co", "acac*": "C to 1 Co (×2); O to 2 Co (×2); C to 2 Co"}, "along_the_path": {"before": {"eV_against_the_top_on_the_structures_mesh": -0.66, "parting_B1–O2_Å": 1.41, "bonded": "B to 3 Co; C to 1 Co (×3); O to 1 Co"}, "top": {"eV_against_the_top_on_the_structures_mesh": 0.0, "parting_B1–O2_Å": 2.06, "bonded": "B to 3 Co; O to 1 Co; C to 1 Co (×3); O to 2 Co"}, "after": {"eV_against_the_top_on_the_structures_mesh": -0.48, "parting_B1–O2_Å": 2.96, "bonded": "B to 3 Co; O to 2 Co (×2); C to 1 Co (×2); C to 2 Co"}}, "at_the_top": {"bonds_to_the_slab_Å": {"B1–Co(s)": [1.9, 1.91, 1.91], "O2–Co(s)": [2.02], "C3–Co(s)": [2.1], "C8–Co(s)": [2.13], "C10–Co(s)": [2.07], "O15–Co(s)": [1.98, 2.05]}, "own_bonds_Å": {"O2–C3": 1.36, "C3–C4": 1.51, "C3–C8": 1.46, "C8–C10": 1.45, "C10–C11": 1.51, "C10–O15": 1.36}, "bader_charge_e": -0.99, "bader_charges_e": {"B1": 0.07, "O2": -1.02, "C3": 0.48, "C4": 0.02, "C8": -0.14, "C10": 0.48, "C11": 0.03, "O15": -1.06}, "work_function_eV": {"clean": 5.21, "with_it": 4.34}, "d_band_centre_of_the_bonded_atoms_when_clean_eV": -1.39, "moment_of_the_cell_μB": {"clean": 106.89, "with_it": 104.07}, "largest_move_of_a_slab_atom_Å": 0.14, "wavenumbers_cm-1": "180i 74 117 149 166 203 210 240 248 253 280 322 361 381 389 425 486 517 535 611 783 827 871 937 978 990 994 1090 1163 1205 1247 1344 1347 1381 1399 1410 1420 1424 2900 2908 2949 2978 3016 3023 3029", "structure_Å": "B1 0.00 0.00 1.20; O2 -1.75 -0.82 1.92; C3 -1.92 -2.17 2.04; C4 -0.85 -2.87 2.85; H5 -0.98 -3.96 2.86; H6 0.15 -2.62 2.48; H7 -0.91 -2.49 3.89; C8 -3.24 -2.79 2.04; H9 -3.23 -3.79 2.50; C10 -4.58 -2.22 2.02; C11 -5.60 -2.72 3.01; H12 -5.57 -3.81 3.11; H13 -5.40 -2.27 4.00; H14 -6.62 -2.42 2.70; O15 -4.76 -0.95 1.59; Co(s) -1.26 -0.70 -0.03; Co(s) 0.08 1.54 0.06; Co(s) 1.37 -0.68 0.05; Co(s) -2.36 -2.86 0.11; Co(s) -4.84 -2.84 0.06; Co(s) -6.12 -0.63 0.09; Co(s) -3.64 -0.52 0.01"}}, "run_times": ["a search for a fragment's poses with the learned potential PET-MAD (79 atoms): 3,177 s on 16 vCPUs (AMD EPYC 9755).", "a search for a step's saddles with the learned potential PET-MAD (79 atoms): 3,858 s on 16 vCPUs (AMD EPYC 9755).", "rev-vdW-DF2 search for a saddle and its ends in our DFT code, with the learned potential PET-MAD choosing the steps, 2 runs (79 atoms): 1,317 to 2,931 s each on 16 vCPUs (AMD EPYC 9755).", "rev-vdW-DF2 relaxation of a slab in our DFT code (64 atoms): 82 s on 16 vCPUs (Intel Xeon).", "rev-vdW-DF2 single point on a slab in our DFT code, with a search for lower electronic states, 3 runs (64 to 79 atoms): 138 to 296 s each on 16 vCPUs (Intel Xeon, Intel Xeon 6975P-C).", "r²SCAN+rVV10 single point on a slab in our DFT code, with a search for lower electronic states, 2 runs (64 to 79 atoms): 241 to 480 s each on 16 vCPUs (AMD EPYC, Intel Xeon 6975P-C).", "optB88-vdW single point on a slab in our DFT code, with a search for lower electronic states, 2 runs (64 to 79 atoms): 248 to 277 s each on 16 vCPUs (Intel Xeon, Intel Xeon 6975P-C).", "RPBE single point on a slab in our DFT code, with a search for lower electronic states, 2 runs (64 to 79 atoms): 124 to 308 s each on 16 vCPUs (AMD EPYC, Intel Xeon 6975P-C).", "searches for saddles and their ends with a learned potential, and not DFT (79 atoms): 24 s on one shared H100.", "rev-vdW-DF2 force constants of an adsorbate by finite differences in our DFT code, 3 runs (79 atoms): 896 to 1,960 s each on 16 vCPUs (Intel Xeon 6975P-C, Intel Xeon Platinum 8259CL)."]}